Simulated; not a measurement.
{"formula": "CaYRhPt", "space_group": "F-43m", "property": "relaxed structure and formation energy", "method": {"name": "r²SCAN", "program": "our DFT code", "known_error": "On alloys and other crystals with few anions or none in our tests, it missed measured formation enthalpies by 0.05 eV per atom and volumes by 1.5% on average. Its competing phases and elements may have used any of our builds. Put on one zero, their energies agreed within 0.13 meV per atom in nine of ten, but about one magnetic run in fifty ended in another state."}, "notes": ["A learned potential took the relaxation's first steps, and DFT finished it. No distortion of lower symmetry was looked for, except any that an order of spins or orbitals brings, so the crystal may be unstable against one.", "The values with spin–orbit coupling rest on a further run, with no atom moved. All the others leave it out. In our tests on six compounds, our DFT code and VASP differed by 0.01 eV per atom on average in the coupling's effect on the formation energy.", "The hull is built from a list of measured and predicted phases of these elements, in the same method. Most of those were relaxed by a learned potential and then loosely by DFT, which in a few left the potential's cell as it was.", "In our tests the cohesive energies of 22 transition metals missed by 0.4 eV per atom on average, and a compound carries its elements' errors in proportion.", "The states at the Fermi level are averaged over about 0.1 eV.", "The formation energy is relative to fcc Ca, hcp Y (ferromagnetic in r²SCAN, unlike the real metal; the moments lower that metal by about 40 meV per Y atom), fcc Rh and fcc Pt.", "Our list of phases has no other structure of this formula, so none was compared."], "structure": {"cell": {"a": 6.861}, "sites": [["Ca", "4a", 0, 0, 0], ["Y", "4b", 0.5, 0.5, 0.5], ["Rh", "4c", 0.25, 0.25, 0.25], ["Pt", "4d", 0.75, 0.75, 0.75]], "relaxed_in": "r²SCAN", "before_relaxation": {"source": "a calculated one from the Alexandria database", "space_group": "F-43m", "cell": {"a": 6.914}, "sites": [["Ca", "4a", 0, 0, 0], ["Y", "4b", 0.5, 0.5, 0.5], ["Rh", "4c", 0.25, 0.25, 0.25], ["Pt", "4d", 0.75, 0.75, 0.75]]}}, "values": {"formation_energy_eV_per_atom": -0.862, "energy_above_hull_meV_per_atom": 82, "cohesive_energy_eV_per_atom": 5.19, "band_gap_eV": 0.0, "states_at_fermi_level_per_eV_per_atom": 0.38, "unenhanced_sommerfeld_coefficient_mJ_per_K2_per_mol_of_atoms": 0.9, "density_g_per_cm3": 8.78, "volume_Å3_per_atom": 20.18, "magnetic_order": "none", "list_of_orders": [{"order": "parallel spins (0.2 μB on Rh)", "energy_meV_per_magnetic_atom": -2.7}, {"order": "no moments", "energy_meV_per_magnetic_atom": 0}], "formation_energy_with_spin_orbit_eV_per_atom": -0.84, "band_gap_with_spin_orbit_eV": 0.0, "states_at_fermi_level_with_spin_orbit_per_eV_per_atom": 0.36, "dimensions_of_bonding": 3, "is_polar": false, "nearest_neighbours_Å": {"Ca–Pt": 2.97, "Ca–Rh": 2.97, "Y–Rh": 2.97}, "neighbours": {"Ca": "4 Pt at 2.97 Å, 4 Rh at 2.97 Å and 6 Y at 3.43 Å", "Y": "4 Rh at 2.97 Å, 4 Pt at 2.97 Å and 6 Ca at 3.43 Å", "Rh": "4 Ca at 2.97 Å, 4 Y at 2.97 Å and 6 Pt at 3.43 Å", "Pt": "4 Ca at 2.97 Å, 4 Y at 2.97 Å and 6 Rh at 3.43 Å"}, "lowest_mixture_of_other_formulas": [{"formula": "Ca3Pt2", "space_group": "R-3", "share_of_atoms": 0.417, "formation_energy_eV_per_atom": -0.911, "structure_is_from": "the Materials Project"}, {"formula": "YRh2", "space_group": "Fd-3m", "share_of_atoms": 0.25, "formation_energy_eV_per_atom": -0.774, "structure_is_from": "the Materials Project"}, {"formula": "YPt", "space_group": "Pnma", "share_of_atoms": 0.167, "formation_energy_eV_per_atom": -1.351, "structure_is_from": "the Materials Project"}, {"formula": "YRh", "space_group": "Pm-3m", "share_of_atoms": 0.167, "formation_energy_eV_per_atom": -0.874, "structure_is_from": "the Materials Project"}], "energy_above_that_mixture_meV_per_atom": 82}, "notes_on_the_results": {"notes": ["This is the lowest state found from five collinear starts. The list's distances and energies, per Rh, are from rougher runs with fewer k-points, on the structure relaxed from parallel spins. With the two compared states relaxed and with the full k-points, the lowest of them loses its moments."]}, "run_times": {"relaxation_and_ground_state": ["The learned potential PET-MAD, first guess at the structure, which DFT may not use (4 atoms): 9 s on 4 vCPUs (AMD EPYC).", "Our DFT code, r²SCAN single point, 8 runs: from 5 s (4 atoms, 8×8×8 k-mesh, light settings) to 27 s (8 atoms, 216 k-points, spin-polarised, light settings) on 4 vCPUs (Intel Xeon), summing to 99 s.", "Our DFT code, r²SCAN relaxation, 2 runs (4 atoms, 4 steps): 11 s (8×8×8 k-mesh) and 24 s (14×14×14 k-mesh) on 4 vCPUs (Intel Xeon).", "Our DFT code, r²SCAN relaxation, 2 runs (4 atoms, 14×14×14 k-mesh, spin-polarised, 4 steps): 6 to 14 s each on 16 vCPUs.", "Our DFT code, r²SCAN single point with band energies (4 atoms, 8×8×8 k-mesh, bands at 108 k-points): 15 s on 4 vCPUs (Intel Xeon).", "Our DFT code, r²SCAN single point with density of states (4 atoms, 12×12×12 k-mesh): 17 s on 4 vCPUs (Intel Xeon).", "Our DFT code, r²SCAN+SOC single point with density of states (4 atoms, 12×12×12 k-mesh): 6 s on 16 vCPUs (AMD EPYC).", "Together these used 19 vCPU-minutes."]}}